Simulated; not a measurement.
{"formula": "La2YHfP4", "space_group": "P2/m", "property": "optical response and colour of a metal", "method": {"name": "r²SCAN", "program": "dft", "known_error": "In our tests on 21 metals, its reflectance near 633 nm missed the measured one by 4 percentage points in the median, but by 19 to 28 in copper, TiN and AuAl₂, and in an earlier test by 38 in VN."}, "notes": ["The spectrum is that of independent particles, without local fields or spin–orbit coupling. The free electrons' damping isn't calculated, but taken as 0.1 eV. The transitions between bands are smeared by 0.1 eV, and their lifetimes, which would smooth peaks and dips, are left out.", "A reflectance is a flat surface's at normal incidence, and the colour is that of its mirror reflection in daylight. They and ε are means over polarisations. The film is free-standing and has that mean ε, and the sunlight is AM1.5G. The sphere is far smaller than the wavelength, and a value for a range is a mean over photon energy.", "r²SCAN misplaces the f levels of La, so the transitions from or to them are unreliable.", "The lowest plasmon is taken as the first energy at which ε₁ rises through zero with an ε₂ under 2, or under 5 if that zero is sharp. The strongest peak of energy loss can lie far higher."], "structure": {"cell": {"a": 7, "b": 4.037, "c": 7.064, "beta": 109.12}, "sites": [["La", "1a", 0, 0, 0], ["La", "1e", 0.5, 0.5, 0], ["Y", "1f", 0, 0.5, 0.5], ["Hf", "1g", 0.5, 0, 0.5], ["P", "2m", 0.2538, 0, 0.7267], ["P", "2n", 0.2701, 0.5, 0.2795]], "relaxed_in": "r²SCAN", "starting_structure": "a calculated one from the Alexandria database"}, "values": {"unscreened_plasma_energy_of_free_electrons_eV": 3.77, "least_unscreened_plasma_energy_over_polarisations_eV": 3.72, "polarisation_of_plasmon_and_onset": "none, as they are those of the mean ε", "lowest_plasmon_eV": 1.02, "interband_onset_eV": null, "width_of_clear_window_above_plasmon_eV": 0.17, "reflectance_percent": {"450 nm": 38, "550 nm": 36, "633 nm": 35, "650 nm": 34}, "permittivity_at_633_nm": {"ε1": 9.9, "ε2": 8.3}, "interband_ε2": {"0.5 eV": 2.8, "0.75 eV": 0.89, "1 eV": 0.45, "1.25 eV": 1.8, "1.5 eV": 6.3, "2 eV": 8.4, "3 eV": 9.7, "5 eV": 9.6}, "colour_CIELAB": {"L*": 67, "a*": -1, "b*": -1, "C*": 2}, "sunlight_absorbed_by_an_opaque_piece_percent": 62, "daylight_through_a_10_nm_film_percent": 39, "width_of_hyperbolic_range_eV": 0.0, "absorption_of_a_small_sphere_in_water_um2_per_um3": {"400 to 700 nm": 11, "700 to 1350 nm": 7.8}, "mean_interband_ε2_from_800_to_2500_nm": 2.2}, "ground_state": {"method": "r²SCAN", "program": "dft", "energy_above_hull_meV_per_atom": 30, "magnetic_order": "none"}, "notes_on_the_results": {"notes": ["The free electrons' plasma energy is 3.77 eV (3.8 along b, 3.8 at 4° from c and 3.7 nearly perpendicular to the bc plane). With the transitions between bands, the lowest plasmon lies at 1.02 eV, where the mean ε₁ rises through zero and ε₂, with the free electrons' part, is 1.8.", "Up to 8 eV, the mean ε₂ of the transitions between bands has local peaks of 11 at 2.7 eV and 10 at 4.4 eV. It is already over 1 at 0.3 eV, the lowest energy that is looked at, so no onset is given. But it falls under 1 higher up. Counting only energies below 5 eV, it stays there longest from 0.73 eV, and that stretch ends at 1.19 eV. It stays under 1 from the plasmon up to 1.19 eV, which is a clear window of 0.17 eV.", "Between 0.5 and 5 eV, a small sphere of it in water absorbs with its most prominent peak at 0.93 eV, where its cross-section for each volume is 44 μm² per μm³ and ε is −3.5 + 2.1i for the polarisation that absorbs most. The sphere's plasmon needs ε₁ near −3.5 and a small ε₂.", "From 5.29 eV to 6.47 eV, ε₁ is negative for one polarisation and positive for another. But to count as hyperbolic it has to be larger in size than ε₂ in both, and no such range is 0.05 eV wide. Within that stretch it comes nearest at 6.13 eV, where ε is −0.78 + 7.0i along b and 0.84 + 7.5i nearly perpendicular to the ab plane."]}, "run_times": {"this_property": ["r²SCAN single point with independent-particle optics (8 atoms, 336 k-points, 168-point k-mesh for the optics, 128 bands, k·p interpolation between the k-points): 2.1 min on 4 vCPUs (AMD EPYC)."]}}